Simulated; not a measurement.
{"fragment": "SiF3I", "formula": "SiF3I", "face": "tetragonal MoSi₂(110)", "about": "Part of a network of reactions for the thermal atomic layer deposition of MoSi2 on itself. The slab was cut from the crystal at rev-vdW-DF2's lattice (a = 3.215, c = 7.867 Å), and is 6.8 Å thick, with its lowest 50% of atoms held and Mo and Si outermost. In rev-vdW-DF2 its surface energy is 8% above that of the lowest face that was tried, (112), at chemical potentials midway between those of the film's equilibria with its two neighbouring solids. In rev-vdW-DF2's tests of this slab with Cl, CO and an adatom, a finer k-mesh than the energies' moved an energy of adsorption by up to 0.005 eV (0.2%), a wider cell (where the site was the same) by 0.007 eV (0.3%), and more held layers by 0.04 eV (2.1%), where the percentages are of those energies' mean size. The film is taken to be this form of the crystal, though it may grow in another, or be amorphous.", "method": "Plane-wave PAW DFT. rev-vdW-DF2 made the structures and vibrations, from starts that learned potentials proposed, and r²SCAN+rVV10, optB88-vdW and RPBE are single points on those structures. optB88-vdW is close kin to rev-vdW-DF2, so their agreement shows little, and RPBE has no dispersion, so it binds large fragments too weakly. A star marks what is adsorbed. Each fragment is alone in its cell on a clean face, where a film that grows is crowded and rough. Energies are electronic, with no zero-point energy unless they say so. The slab is Mo28Si56, with its lowest 42 atoms held, in a cell of 1.25 nm² by 25 Å, with a dipole correction. Its k-mesh is 2×2 shifted for structures and 3×3 for energies, which are extrapolated from a Gaussian smearing of 0.2 eV. Each energy had a search for lower electronic states. rev-vdW-DF2's also tested for a magnet, and the other methods have spin only where it found one. Free molecules and solids were relaxed in rev-vdW-DF2 too, in cells and meshes of their own, and each method has one cutoff for them and the slab. Atoms count as bonded within 1.22 times the sum of their covalent radii plus 0.1 Å, and hollows of different stacking aren't told apart. Wavenumbers are with the slab held still, so by the reduced mass the stretch of a bond to one of its atoms is too low, by up to about half where that atom is much the lighter.", "search": "The learned potential PET-MAD relaxed 112 starts, which were made by bringing the free molecule down onto the face, so a form that lies behind a barrier isn't among them. It then tried 96 changes to the lowest. Another learned potential relaxed 144 more starts. DFT relaxed 5 of the proposed structures.", "known_errors": ["Against 9 binding energies of H, O and small molecules on Ru, Rh and Ir, derived from measurements, the mean absolute error was 0.33 eV (29% of the mean size) in rev-vdW-DF2, 0.49 (43%) in r²SCAN+rVV10, 0.33 (29%) in optB88-vdW and 0.29 (25%) in RPBE. In rev-vdW-DF2, all of them were too strong. RPBE's error is mostly that of NH₃ and two alkanes, which it binds too weakly or not at all. In rev-vdW-DF2, 7 differences between them of over 0.2 eV (0.61 on average) were 25% off, and 100% had the right sign. So rev-vdW-DF2 missed our pass mark (0.2 eV and 25%, with differences under 50% off and 85% right in sign). Trends between faces are barely tested. No measured case had a halogen, a precursor or a large ligand, or was on Mo or a compound.", "A random 75 early fragments were searched again, about three times as hard and from another seed. In rev-vdW-DF2 that found a state over 0.1 eV lower (3% of a mean formation energy) in 6 of them, by at most 0.8 eV. The larger ones among them had had about 50 to 65 starts on PET-MAD, where later ones have 112."], "adsorption_energy_eV": {"reaction": "SiF3I(g) → SiF3I*", "rev-vdW-DF2": -0.8, "r²SCAN+rVV10": -0.83, "optB88-vdW": -0.84, "RPBE": -0.05, "range": "0.79 eV, 125% of their mean size (0.04 eV without RPBE)", "signs": "agree"}, "formation_energy_eV": {"reaction": "3 HF(g) + SiH4(g) + HI(g) → SiF3I* + 4 H2(g)", "rev-vdW-DF2": -5.22, "r²SCAN+rVV10": -5.56, "optB88-vdW": -5.44, "RPBE": -4.03, "range": "1.53 eV, 30% of their mean size (0.34 eV without RPBE)", "signs": "agree"}, "desorption": {"about": "Whole, by detailed balance with an ideal gas, assuming that every collision sticks with no barrier, on 15 sites a nm². It may react sooner. The adsorbate's atoms vibrate harmonically on a rigid slab, with imaginary modes and those under 50 cm⁻¹ raised to that, which understates the entropy of what is loosely bound.", "°C": [200, 300, 400], "rev-vdW-DF2_zero_point_change_on_adsorbing_eV": 0.01, "free_energy_of_adsorption_at_10_Pa_eV": {"rev-vdW-DF2": [0.43, 0.67, 0.91], "r²SCAN+rVV10": [0.4, 0.64, 0.87], "optB88-vdW": [0.39, 0.63, 0.87]}, "log10_rate_constant_per_s": {"rev-vdW-DF2": [8.3, 9.6, 10.5], "r²SCAN+rVV10": [8.0, 9.3, 10.2], "optB88-vdW": [7.9, 9.2, 10.1], "range": [0.4, 0.4, 0.4]}, "unbound_at_this_structure_or_too_weakly_bound_for_a_rate_in": ["RPBE"]}, "in_rev-vdW-DF2": {"bonded": "I to 1 Mo", "bonds_to_the_slab_Å": {"I5–Mo(s)": [2.89]}, "own_bonds_Å": {"F1–Si2": 1.58, "Si2–F3": 1.58, "Si2–F4": 1.58, "Si2–I5": 2.46}, "bader_charge_e": -0.04, "bader_charges_e": {"F1": -0.85, "Si2": 2.9, "F3": -0.85, "F4": -0.84, "I5": -0.39}, "work_function_eV": {"clean": 4.45, "with_it": 4.32}, "d_band_centre_of_the_bonded_atoms_when_clean_eV": -0.11, "largest_move_of_a_slab_atom_Å": 0.04, "wavenumbers_cm-1": "16 29 31 43 50 80 155 157 197 288 300 426 792 939 939", "structure_Å": "F1 0.00 0.00 3.42; Si2 -1.06 1.11 3.82; F3 -2.50 0.61 3.38; F4 -1.05 1.26 5.39; I5 -0.52 3.29 2.81; Mo(s) -0.58 3.01 -0.07"}, "run_times": ["a search for a fragment's poses with the learned potential PET-MAD (89 atoms): 1,073 s on 16 vCPUs (Intel Xeon).", "relaxations with a learned potential, and not DFT (89 atoms): 25 s on one shared H100.", "rev-vdW-DF2 relaxation of a slab, 6 runs (84 to 89 atoms): 23 to 323 s each on 16 vCPUs (AMD EPYC, Intel Xeon).", "rev-vdW-DF2 single point on a slab, with a search for lower electronic states, 3 runs (84 to 89 atoms): 23 to 607 s each on 16 vCPUs (AMD EPYC, Intel Xeon).", "r²SCAN+rVV10 single point on a slab, with a search for lower electronic states, 2 runs (84 to 89 atoms): 89 to 115 s each on 16 vCPUs (AMD EPYC).", "optB88-vdW single point on a slab, with a search for lower electronic states, 2 runs (84 to 89 atoms): 34 to 47 s each on 16 vCPUs (AMD EPYC).", "RPBE single point on a slab, with a search for lower electronic states, 2 runs (84 to 89 atoms): 36 to 37 s each on 16 vCPUs (AMD EPYC).", "rev-vdW-DF2 force constants of an adsorbate by finite differences in the DFT code (89 atoms): 433 s on 16 vCPUs (AMD EPYC)."]}